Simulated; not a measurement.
{"formula": "Li2ZnSnS4", "space_group": "Pc", "property": "spin–orbit splittings at the band edges", "method": {"name": "r²SCAN with spin–orbit coupling", "program": "dft", "known_error": "In our tests on 11 semiconductors with no atom heavier than tellurium, r²SCAN's split-off energies were typically 5% under the measured ones (in Carrier and Wei, arXiv:cond-mat/0403409), while its gaps are usually too narrow, and its spin splittings have had only one test against measurement (Sakano et al., arXiv:1205.3005)."}, "notes": ["The bands, and so the gap, were made self-consistent with spin–orbit coupling, with no atom moved.", "The remaining notes are on the crystal's structure and ground state.", "The gap in r²SCAN is typically 20 to 30% too narrow, by our tests."], "structure": {"cell": {"a": 6.393, "b": 6.734, "c": 10.211, "beta": 128.72}, "sites": [["Li", "2a", 0, 0.1633, 0], ["Li", "2a", 0.253, 0.3346, 0.7535], ["Zn", "2a", 0.7475, 0.3263, 0.2506], ["Sn", "2a", 0.4989, 0.1724, 0.5024], ["S", "2a", 0.116, 0.1799, 0.4964], ["S", "2a", 0.3832, 0.3271, 0.2529], ["S", "2a", 0.6262, 0.1657, 0.0087], ["S", "2a", 0.866, 0.3446, 0.7487]], "relaxed_in": "r²SCAN", "starting_structure": "a calculated one from the Materials Project"}, "values": {"r²SCAN_gap_without_the_coupling_eV": 2.73, "r²SCAN_gap_with_the_coupling_eV": 2.72, "valence_top_at": "Γ", "conduction_bottom_at": "Γ", "valence_split_off_energy_eV": 0.071, "valence_spin_splitting_meV": 0, "valence_spin_splitting_coefficient_α_eV_Å": "under 0.05", "conduction_spin_splitting_meV": 0, "conduction_spin_splitting_coefficient_α_eV_Å": "under 0.05"}, "measured": ["Measured: band gap 2.87 eV (powder, diffuse reflectance)."], "ground_state": {"method": "r²SCAN", "program": "dft", "energy_above_hull_meV_per_atom": 0, "magnetic_order": "none"}, "notes_on_the_results": {"notes": ["Without the coupling, the valence edge at Γ has three levels within 95 meV. With it, the second pair of levels there lies 51 meV lower than the first, and the third 125 meV lower. That fits one threefold level which the crystal field has split, with a split-off energy of 71 meV, though the levels' orbitals weren't examined.", "Without the coupling, the conduction edge isn't a threefold level that lies clear of the other bands, so it gets no split-off energy.", "Spins at the valence edge: the band's two branches lie within 1 meV of each other. Near Γ they have no splitting that is linear in k, or one with a coefficient under 0.05 eV Å. The fit gives about 0.042, which is too small to be resolved here.", "Spins at the conduction edge: the band's two branches lie within 1 meV of each other. Near Γ they have no splitting that is linear in k, or one with a coefficient under 0.05 eV Å."]}, "run_times": {"this_property": ["r²SCAN+SOC single point with band energies (16 atoms, 36 k-points, with a search for the band edges over many further k-points): 92 s on 16 vCPUs (Intel Xeon)."]}}